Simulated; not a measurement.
{"formula": "La4IrAg3", "space_group": "P4/mmm", "property": "plasma frequency and Fermi velocity", "method": {"name": "r²SCAN", "program": "The DFT code and BoltzTraP2 26.3.1", "known_error": "In our tests on 28 metals, its plasma frequencies missed the measured ones by 13% in the median and were mostly too high, most of all in the magnets Fe and FeSn, at 1.7 and 2.6 times the measured."}, "notes": ["BoltzTraP2 interpolated the bands from 110 irreducible k-points. The sums over the Fermi surface are at 300 K, without spin–orbit coupling. The plasma frequency is Drude's, unscreened. All electrons are taken to have one mean free path λ, which isn't calculated. Correlations that make electrons heavier are left out."], "values": {"plasma_frequency_eV": 3.91, "rms_fermi_velocity_1e5_m_per_s": 4.32, "resistivity_times_mean_free_path_1e-16_ohm_m2": 15.0, "lowest_plasma_frequency_eV": 3.56, "highest_plasma_frequency_eV": 4.07, "resistivity_times_mean_free_path_along_best_axis_1e-16_ohm_m2": 13.8, "resistivity_times_mean_free_path_along_worst_axis_1e-16_ohm_m2": 18.4}, "structure": {"cell": {"a": 3.711, "c": 15.371}, "sites": [["La", "2g", 0, 0, 0.1083], ["La", "2g", 0, 0, 0.3708], ["Ir", "1c", 0.5, 0.5, 0], ["Ag", "1d", 0.5, 0.5, 0.5], ["Ag", "2h", 0.5, 0.5, 0.2454]], "relaxed_in": "r²SCAN", "starting_structure": "a calculated one from the Alexandria database"}, "ground_state": {"method": "r²SCAN", "program": "dft", "energy_above_hull_meV_per_atom": 65, "magnetic_order": "none"}, "notes_on_the_results": {"notes": ["The plasma frequency is 4.07 eV in the ab plane and 3.56 along c, with a root mean square of 3.91. On their own k-mesh, these sums have 0.83 states per eV and atom at the Fermi level.", "The resistivity times λ is 13.8 × 10⁻¹⁶ Ω m² in the ab plane and 18.4 along c, with a harmonic mean of 15.0."]}, "run_times": {"this_property": ["r²SCAN single point with band energies (8 atoms, 256 k-points, bands at 45 k-points): 21 s on 4 vCPUs (AMD EPYC).", "r²SCAN single point with band energies, 2 runs (8 atoms, 256 k-points): 11 s (bands at 110 k-points) and 21 s (bands at 320 k-points) on 16 vCPUs (AMD EPYC).", "BoltzTraP2, band interpolation and Boltzmann transport, 2 runs (8 atoms, 7 bands): 4 s (45 irreducible k-points) and 5 s (110 irreducible k-points) on 4 vCPUs (Intel Xeon).", "Together these used 11 vCPU-minutes."]}}